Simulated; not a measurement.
{"formula": "Mn4GaGeC2", "space_group": "P-6m2", "property": "Bader charges", "method": {"name": "r²SCAN, with Bader's analysis of the density", "program": "our DFT code", "known_error": "In our tests on over 100 crystals, our DFT code's and VASP's mean charges of an element differed by 0.01 e in the median, and by about 0.3 e at most, in perchlorates, where our DFT code's match a calculation with all the electrons."}, "notes": ["Sites are numbered by element in the order of the structure's list, and are given only where an element's atoms differ by 0.05 e or more.", "A Bader charge is not an oxidation state: in a salt it's usually smaller, and in an alloy it also counts how the atoms share the space.", "Our own script averages the atoms' charges, and gives any maximum of the density on a bond between two like atoms of a non-metal or metalloid to those atoms.", "Electrons between the atoms, as in an electride, count as an atom's unless the density has a maximum there.", "The remaining notes are on the crystal's structure and ground state.", "r²SCAN can give a metal moments that are too large, or that the real one lacks, and can choose the wrong order."], "caution": "The crystal's structure or ground state is in some doubt; see the notes after the results.", "structure": {"cell": {"a": 2.948, "c": 12.013}, "sites": [["Mn", "2g", 0, 0, 0.342], ["Mn", "2h", "1/3", "2/3", 0.1704], ["Ga", "1a", 0, 0, 0], ["Ge", "1d", "1/3", "2/3", 0.5], ["C", "2i", "2/3", "1/3", 0.2526]], "relaxed_in": "r²SCAN", "starting_structure": "a calculated one from the Open Quantum Materials Database"}, "values": {"mean_charges_e": {"Mn": 0.86, "Ga": -0.28, "Ge": -0.45, "C": -1.36}, "charges_of_unlike_sites_e": {"Mn1": 0.89, "Mn2": 0.84}, "mean_basin_volumes_Å3": {"Mn": 9.5, "Ga": 16.7, "Ge": 16.5, "C": 9.5}}, "ground_state": {"method": "r²SCAN", "program": "our DFT code", "energy_above_hull_meV_per_atom": 54, "magnetic_order": "ferrimagnetic", "kind_of_order_is_decided_in_this_method": false}, "notes_on_the_results": {"notes": ["The remaining notes are on the crystal's structure and ground state.", "The magnetic order is undecided, since the lowest states are too close to rank with confidence.", "In its magnetic order, a distortion shifts atoms by up to 0.03 Å, which is averaged out in the structure that is given."]}, "run_times": {"this_property": ["Our DFT code, r²SCAN single point with Bader charges (8 atoms, 1,156 k-points, spin-polarised): 29 s on 16 vCPUs (AMD EPYC)."]}}